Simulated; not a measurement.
{"formula": "Hf2CuGe", "space_group": "P2_1/m", "property": "optical response and colour of a metal", "method": {"name": "r²SCAN", "program": "dft", "known_error": "In our tests on 21 metals, its reflectance near 633 nm missed the measured one by 4 percentage points in the median, but by 19 to 28 in copper, TiN and AuAl₂, and in an earlier test by 38 in VN."}, "notes": ["The spectrum is that of independent particles, without local fields or spin–orbit coupling. The free electrons' damping isn't calculated, but taken as 0.1 eV. The transitions between bands are smeared by 0.1 eV, and their lifetimes, which would smooth peaks and dips, are left out.", "A reflectance is a flat surface's at normal incidence, and the colour is that of its mirror reflection in daylight. They and ε are means over polarisations. The film is free-standing and has that mean ε, and the sunlight is AM1.5G. The sphere is far smaller than the wavelength, and a value for a range is a mean over photon energy. The dip is the lowest clear local minimum from 390 to 750 nm, and its place is only rough.", "r²SCAN puts the filled d bands of Cu too high, so any transitions from them begin too low, in a true metal by some tenths of an eV.", "The lowest plasmon is taken as the first energy at which ε₁ rises through zero with an ε₂ under 2, or under 5 if that zero is sharp. The strongest peak of energy loss can lie far higher. Over 8 eV ε₁ often grazes zero, so the plasmon can be many eV wide, and another zero could have counted. Its energy hasn't been tested against measurement."], "values": {"unscreened_plasma_energy_of_free_electrons_eV": 3.8, "least_unscreened_plasma_energy_over_polarisations_eV": 2.93, "polarisation_of_plasmon_and_onset": "in the direction in which the crystal conducts best", "lowest_plasmon_eV": 17.45, "interband_onset_eV": null, "reflectance_percent": {"450 nm": 35, "550 nm": 45, "633 nm": 46, "650 nm": 47}, "permittivity_at_633_nm": {"ε1": 0.65, "ε2": 14}, "dip_in_reflectance": {"wavelength_nm": 430, "reflectance_percent": 34}, "interband_ε2": {"0.5 eV": 55, "0.75 eV": 36, "1 eV": 22, "1.25 eV": 21, "1.5 eV": 17, "2 eV": 13, "3 eV": 9.0, "5 eV": 9.3}, "colour_CIELAB": {"L*": 72, "a*": -1, "b*": 10, "C*": 11}, "sunlight_absorbed_by_an_opaque_piece_percent": 48, "daylight_through_a_10_nm_film_percent": 36, "width_of_hyperbolic_range_eV": 0.0, "absorption_of_a_small_sphere_in_water_um2_per_um3": {"400 to 700 nm": 19, "700 to 1350 nm": 7.6}, "mean_interband_ε2_from_800_to_2500_nm": 28}, "structure": {"cell": {"a": 5.327, "b": 3.736, "c": 7.577, "beta": 110.67}, "sites": [["Hf", "2e", 0.2042, 0.25, 0.4314], ["Hf", "2e", 0.2113, 0.25, 0.9221], ["Cu", "2e", 0.6535, 0.25, 0.2901], ["Ge", "2e", 0.6564, 0.25, 0.7899]], "relaxed_in": "r²SCAN", "starting_structure": "a calculated one from the Alexandria database"}, "ground_state": {"method": "r²SCAN", "program": "dft", "energy_above_hull_meV_per_atom": 50, "magnetic_order": "none"}, "notes_on_the_results": {"notes": ["The free electrons' plasma energy is 3.80 eV (4.7 along b, 3.6 at 8° from a and 2.9 nearly perpendicular to the ab plane). The plasmon is given for light polarised in the direction in which the crystal conducts best. That polarisation's ε₁ first rises through zero at 1.98 eV, but with an ε₂ of 10 that is too damped to count as a plasmon. The lowest zero that is sharp, or has little loss, is the plasmon at 17.45 eV.", "Up to 8 eV, the mean ε₂ of the transitions between bands has a local peak of 11 at 4.5 eV. For light polarised in the direction in which the crystal conducts best, the ε₂ of the transitions between bands is already over 1 at 0.3 eV, the lowest energy that is looked at, so no onset is given. A clear window, in which it stays under 1 just above the plasmon, is looked for only where the plasmon lies under 5 eV.", "At 633 nm, by axis, ε is −0.96 + 18i at 3° from a, −0.38 + 10i along b and 3.3 + 13i nearly perpendicular to the ab plane. Depending on the polarisation, the reflectance runs from 42 to 53%, a contrast of 12 points by the unrounded values.", "The absorption of a small sphere of it in water has no strong, clear peak between 0.5 and 5 eV, but rises to 42 μm² per μm³ by 5 eV. The sphere's plasmon needs ε₁ near −3.5 and a small ε₂.", "From 1.49 eV to 2.56 eV, ε₁ is negative for one polarisation and positive for another, and that is the widest of several such stretches. But to count as hyperbolic it has to be larger in size than ε₂ in both, and no such range is 0.05 eV wide. Within that stretch it comes nearest at 1.62 eV, where ε is −4.4 + 15i along b and 3.8 + 13i perpendicular to the bc plane."]}, "run_times": {"this_property": ["r²SCAN single point with independent-particle optics (8 atoms, 420 k-points, 210-point k-mesh for the optics, 150 bands, k·p interpolation between the k-points): 2.4 min on 4 vCPUs (AMD EPYC)."]}}